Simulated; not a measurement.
{"formula": "LaCuAuIn", "space_group": "F-43m", "property": "relaxed structure and formation energy", "method": {"name": "r²SCAN", "program": "dft", "known_error": "On alloys and other crystals with few anions or none in our tests, it missed measured formation enthalpies by 0.05 eV per atom and volumes by 1.5% on average. Its competing phases and elements may have used any of our builds. Put on one zero, their energies agreed within 0.13 meV per atom in nine of ten, but about one magnetic run in fifty ended in another state."}, "notes": ["A learned potential took the relaxation's first steps, and DFT finished it. No distortion of lower symmetry was looked for, except any that an order of spins or orbitals brings, so the crystal may be unstable against one.", "The values with spin–orbit coupling rest on a further run, with no atom moved. All the others leave it out.", "The hull is built from a list of measured and predicted phases of these elements, in the same method. Most of those were relaxed by a learned potential and then loosely by DFT, which in a few left the potential's cell as it was.", "In our tests the cohesive energies of 22 transition metals missed by 0.4 eV per atom on average, and a compound carries its elements' errors in proportion.", "The states at the Fermi level are averaged over about 0.1 eV.", "The formation energy is relative to double hcp La, fcc Cu, fcc Au and tetragonal In.", "Our list of phases has no other structure of this formula, so none was compared."], "structure": {"cell": {"a": 7.044}, "sites": [["La", "4a", 0, 0, 0], ["Cu", "4c", 0.25, 0.25, 0.25], ["Au", "4d", 0.75, 0.75, 0.75], ["In", "4b", 0.5, 0.5, 0.5]], "relaxed_in": "r²SCAN", "before_relaxation": {"source": "a calculated one from the Open Quantum Materials Database", "space_group": "F-43m", "cell": {"a": 7.068}, "sites": [["La", "4a", 0, 0, 0], ["Cu", "4c", 0.25, 0.25, 0.25], ["Au", "4d", 0.75, 0.75, 0.75], ["In", "4b", 0.5, 0.5, 0.5]]}}, "values": {"formation_energy_eV_per_atom": -0.51, "energy_above_hull_meV_per_atom": 140, "cohesive_energy_eV_per_atom": 3.92, "band_gap_eV": 0.0, "states_at_fermi_level_per_eV_per_atom": 0.37, "unenhanced_sommerfeld_coefficient_mJ_per_K2_per_mol_of_atoms": 0.88, "density_g_per_cm3": 9.77, "volume_Å3_per_atom": 21.85, "magnetic_order": "none", "formation_energy_with_spin_orbit_eV_per_atom": -0.514, "band_gap_with_spin_orbit_eV": 0.0, "states_at_fermi_level_with_spin_orbit_per_eV_per_atom": 0.4, "dimensions_of_bonding": 3, "is_polar": false, "nearest_neighbours_Å": {"Cu–In": 3.05, "La–Au": 3.05}, "neighbours": {"La": "4 Au at 3.05 Å, 4 Cu at 3.05 Å and 6 In at 3.52 Å", "Cu": "4 In at 3.05 Å, 4 La at 3.05 Å and 6 Au at 3.52 Å", "Au": "4 La at 3.05 Å, 4 In at 3.05 Å and 6 Cu at 3.52 Å", "In": "4 Cu at 3.05 Å, 4 Au at 3.05 Å and 6 La at 3.52 Å"}, "lowest_mixture_of_other_formulas": [{"formula": "LaAuIn", "space_group": "P-62m", "share_of_atoms": 0.75, "formation_energy_eV_per_atom": -0.866, "structure_is_from": "the Materials Project"}, {"formula": "Cu", "share_of_atoms": 0.25}], "energy_above_that_mixture_meV_per_atom": 140}, "notes_on_the_results": {"notes": ["No lower state came from starting with parallel or opposed spins."]}, "run_times": {"relaxation_and_ground_state": ["The learned potential PET-MAD, first guess at the structure, which DFT may not use (4 atoms): 12 s on 4 vCPUs (Intel Xeon).", "r²SCAN single point, 9 runs: from 5 s (4 atoms, 7×7×7 k-mesh, light settings) to 23 s (8 atoms, 256 k-points, spin-polarised, light settings) on 4 vCPUs (AMD EPYC), summing to 91 s.", "r²SCAN relaxation, 2 runs (4 atoms): 6 s (432 k-points, 2 steps) and 18 s (14×14×14 k-mesh, 4 steps) on 4 vCPUs (AMD EPYC).", "r²SCAN single point with band energies (4 atoms, 8×8×8 k-mesh, bands at 96 k-points): 11 s on 4 vCPUs (AMD EPYC).", "r²SCAN single point with density of states (4 atoms, 12×12×12 k-mesh): 13 s on 4 vCPUs (AMD EPYC).", "r²SCAN+SOC single point with density of states (4 atoms, 12×12×12 k-mesh): 11 s on 16 vCPUs (AMD EPYC).", "Together these used 13 vCPU-minutes."]}}